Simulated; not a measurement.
{"formula": "Ba2MnTaO6", "space_group": "C2/c", "property": "magnetic ground state among collinear orders", "method": {"name": "r²SCAN+U (U = 1.7 eV on Mn)", "program": "dft", "known_error": "On oxides and halides with a U in our tests, it told rightly whether a magnet has a net moment or is an antiferromagnet in 158 of 184, missed measured ordered moments by 0.3 μB on average, and gave an order to 10 of 11 that really have none. Its competing phases and elements may have used any of our builds. Put on one zero, their energies agreed within 0.13 meV per atom in nine of ten, but about one magnetic run in fifty ended in another state."}, "notes": ["The moments are spins alone, and a site's is that within a sphere whose radius is about 0.4 of its atom's shortest bond.", "A label such as O1 counts that element's sites, in the structure's order.", "The values with spin–orbit coupling rest on a further run, with no atom moved and the spins started along c. All the others leave it out.", "In our tests on oxides, the gap in r²SCAN with a U missed measured ones by 0.5 eV on average, and was about as often too wide as too narrow."], "caution": "Some of these results are doubtful; see the notes after them.", "values": {"magnetic_order": "antiferromagnetic", "kind_of_order_is_decided_in_this_method": true, "net_moment_μB_per_formula_unit": 0.0, "site_moments_μB": {"Mn": [3.4, -3.4], "O1": [0.03, -0.03]}, "with_spin_orbit": {"sizes_of_spin_moments_μB": {"Mn": 3.4}}, "without_it_on_the_same_k_points": {"sizes_of_spin_moments_μB": {"Mn": 3.4}}, "list_of_orders": [{"order": "the ground state's order (spins opposed in all of the Mn–Mn pairs at 5.72 Å, none at 5.80 Å and none at 5.82 Å)", "energy_meV_per_magnetic_atom": -7.3}, {"order": "spins opposed in half of the Mn–Mn pairs at 5.72 Å, all at 5.80 Å and all at 5.82 Å", "energy_meV_per_magnetic_atom": -5.8}, {"order": "parallel spins", "energy_meV_per_magnetic_atom": 0}, {"order": "spins opposed in 3/4 of the Mn–Mn pairs at 5.72 Å, half at 5.80 Å and none at 5.82 Å", "energy_meV_per_magnetic_atom": 2.1}]}, "structure": {"cell": {"a": 9.826, "b": 5.825, "c": 9.851, "beta": 107.7}, "sites": [["Ba", "8f", 0.1249, 0.2402, 0.6254], ["Mn", "4c", 0.25, 0.25, 0], ["Ta", "4e", 0, 0.2641, 0.25], ["O", "8f", 0.1187, 0.0352, 0.3702], ["O", "8f", 0.1259, 0.4798, 0.8723], ["O", "8f", 0.1262, 0.2676, 0.1236]], "relaxed_in": "r²SCAN+U (U = 1.7 eV on Mn)", "starting_structure": "a calculated one from the Alexandria database"}, "ground_state": {"method": "r²SCAN+U", "program": "dft", "energy_above_hull_meV_per_atom": 4}, "notes_on_the_results": {"notes": ["By their coarse meshes of k-points, the list's energies can be several meV off.", "Spins are opposed in all of the Mn–Mn pairs at 5.72 Å and in none at 5.80 Å. The spins form alternating (1 0 −1) layers, 4.0 Å apart.", "This is the lowest state found from nine collinear starts. The list's distances and energies, per Mn, are from rougher runs with fewer k-points, on the structure relaxed from parallel spins. With the full k-points, and relaxed only where that promised a gain, this state lies 7.1 meV per Mn below parallel spins. Relaxing this order promised next to no gain, so its structure is the one to which the parallel start relaxed. The list leaves out further states, from +3.6 up.", "The electrons with a U may settle in several states, and this is the lowest that a search found in this cell."]}}